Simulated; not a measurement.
{"formula": "PtAu2Sn8", "space_group": "C2/m", "property": "Bader charges", "method": {"name": "r²SCAN, with Bader's analysis of the density", "program": "our DFT code", "known_error": "In our tests on over 100 crystals, our DFT code's and VASP's mean charges of an element differed by 0.01 e in the median, and by about 0.3 e at most, in perchlorates, where our DFT code's match a calculation with all the electrons."}, "notes": ["Sites are numbered by element in the order of the structure's list, and are given only where an element's atoms differ by 0.05 e or more.", "A Bader charge is not an oxidation state: in a salt it's usually smaller, and in an alloy it also counts how the atoms share the space.", "Our own script averages the atoms' charges, and gives any maximum of the density on a bond between two like atoms of a non-metal or metalloid to those atoms.", "Electrons between the atoms, as in an electride, count as an atom's unless the density has a maximum there.", "The values leave out spin–orbit coupling.", "The remaining notes are on the crystal's structure and ground state.", "r²SCAN puts grey tin, the reference for Sn, about 0.1 eV per atom too far below white tin, the metal (against the real difference in Mehl et al., arXiv:2010.07168). So a metal's formation energy can be about 0.1 eV too high for each Sn atom, as our fit to measured intermetallics also finds, with a wide scatter. That changes its energy above the hull only where elemental Sn is a competing phase."], "structure": {"cell": {"a": 26.31, "b": 3.731, "c": 5.669, "beta": 94.86}, "sites": [["Pt", "2a", 0, 0, 0], ["Au", "4i", 0.3694, 0, 0.4443], ["Sn", "4i", 0.0931, 0, 0.2245], ["Sn", "4i", 0.1736, 0, 0.8839], ["Sn", "4i", 0.2786, 0, 0.6805], ["Sn", "4i", 0.4658, 0, 0.2844]], "relaxed_in": "r²SCAN", "starting_structure": "a calculated one from the Alexandria database"}, "values": {"mean_charges_e": {"Pt": -1.23, "Au": -0.91, "Sn": 0.38}, "charges_of_unlike_sites_e": {"Sn1": 0.55, "Sn2": 0.27, "Sn3": 0.13, "Sn4": 0.57}, "mean_basin_volumes_Å3": {"Pt": 24.9, "Au": 25.7, "Sn": 25.1}}, "ground_state": {"method": "r²SCAN", "program": "our DFT code", "energy_above_hull_meV_per_atom": 62, "magnetic_order": "none"}, "run_times": {"this_property": ["Our DFT code, r²SCAN single point with Bader charges (11 atoms, 405 k-points): 17 s on 16 vCPUs (AMD EPYC)."]}}